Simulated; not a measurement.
{"capacitor": "A film of wurtzite GaN (0001), 8 cation planes thick, at the polar bulk's lattice, between N-ended MoN(0001) electrodes", "model": "It's a periodic stack at 0 K, which starts as one domain with abrupt, coherent interfaces, though the search may move their outermost anions. One slab of the electrode joins the film's top to the next image's bottom, which shorts the capacitor. The cell's area is 26.3 Å², each plane has 3 of the film's cations, and the electrodes are strained onto it. Unless a change is named, the film starts stoichiometric, in whole bilayers. Polarisation is counted from the flat, layered form's, so it points to the metal-polar face.", "method": "Plane-wave PAW DFT in VASP 6.6.1 at 520 eV, with 6 irreducible k-points, Gaussian smearing of 0.15 eV and no spin. For each face the learned potential PET-MAD proposed structures, from a basin-hopping search of the registry and the outermost atoms' places, at one orientation of the electrode. Where it found several low ones, they were ranked by three DFT steps each, in a film of 6 cation planes whose middle was held as in the bulk. The whole stack's atoms and its third cell vector were then relaxed in r²SCAN+rVV10, with PET-MAD proposing the steps. Every other method is a single point on that structure. A barrier is the distance from the Fermi level to the film's band edge, extrapolated to its outermost cations along the straight line of the electrostatic potential at its middle's atoms, whose slope is the field. In a polar (001) fluorite that line is fitted with a tail from each face, which falls to 31% a plane, so its field is the one that the middle would have without the faces' distortions. r²SCAN+rVV10's edges are those of a crystal that repeats the film's middle, on a Γ-centred mesh and without spin–orbit coupling. Each other method's edges are those, moved by its difference from r²SCAN+rVV10 in the bulk. r²SCAN+rVV10, PBEsol, LDA and RPBE, whose gaps are too small, are each self-consistent in the whole stack. The values with HSE06's edges keep r²SCAN+rVV10's potential and Fermi level in the stack. The polarisation is the Berry phase of the crystal that repeats the middle, and the displacement field adds the electrons' response to the film's field, by PBEsol's optical permittivity. A layer's offset is null where it lacks a fifth or more of the bulk's anions. A contact is a pair within 1.2 times the sum of its covalent radii, and isn't a bond where anions lie between two metals.", "known_errors": "These ideal interfaces miss our marks against measured ones, which are rough, oxidised and full of defects. Our 52 barriers with HSE06's edges are a mean of 0.6 eV (28%) off, counting three that we couldn't calculate as wholly wrong, and their changes between electrodes 0.47 eV (94%), with 71% of signs right. In GaN the Fermi level always came out too near the valence band, by up to 1.2 eV. In our own tests, HSE06 in the whole stack differed from its edges alone by a mean of 0.15 eV, and by up to 0.7 (25%). An electrode twice as thick moved two stacks' barriers by up to 0.07 eV (3%), and Quantum ESPRESSO matched VASP's PBEsol barriers to a mean of 0.01 eV (under 1%). The barriers' changes on switching also miss our mark. Eight are a mean of 0.7 eV (130%) from measured ones, which is worse than guessing no change. SrRuO₃'s screening length on BaTiO₃ is 2.1 and 3.4 times two measured ones. An electrode twice as thick moved two stacks' changes by 0.05 eV (14 and 10%). Faces of nearly the same energy can have very different barriers, and the search can miss a lower one. Between HfO₂, Hf₀.₅Zr₀.₅O₂ and ZrO₂ on one electrode, beyond the usual shift between those films, 30% of the barriers differed by over 0.25 eV (14% of their mean), and the worst by 2.5 eV, which can reverse the change on switching. So such a difference may come from the face that was found, and not from the film or electrode.", "numerical_checks": "The relaxation took 7 DFT points, and left a largest force of 0.029 eV/Å. A single point with spin ended with no moment over 0.05 µB. A finer k-mesh moves PBEsol's barriers by up to 0.019 eV (1.0% of its gap), and the voltage across the film from 2.169 to 2.154 V (by 1%).", "doubts": ["Some of these results are doubtful; see the notes after them."], "the_film's_bulk": {"lattice": "stress-free", "atoms_in_its_cell": 4, "that_cell's_r²SCAN+rVV10_edges_A": [3.181, 3.181, 5.181], "angles_deg": [90.0, 90.0, 120.0], "gaps_eV": {"r²SCAN+rVV10": 2.32, "PBEsol": 1.91, "LDA": 1.96, "RPBE": 2.01, "TASK": 3.0, "HSE06": 3.25}, "the_polar_phase's_r²SCAN+rVV10_polarisation_across_the_film_uC_per_cm2": 133.9, "its_PBEsol_optical_permittivity": 5.9}, "the_electrodes": {"crystal": "NiAs-type MoN", "face": "N-ended MoN(0001)", "r²SCAN+rVV10_bulk_a_b_c_A": [2.852, 2.852, 5.681], "principal_strains_to_fit_the_film_percent": [-3.4, -3.4], "atomic_planes": 7, "atoms_in_its_first_plane": {"N": 4}}, "on_switching": {"about": "The downward state is the upward one inverted. Each polarity has its own lowest interfaces, so these include any change in their bonding or registry, which a real electrode may not follow. The effective screening length is ε₀ times the barrier's change over the displacement field's, and is negative where that bonding outweighs the imperfect screening.", "either_electrode": {"electron_barrier_with_the_polarisation_pointing_away_less_towards_it_eV": {"r²SCAN+rVV10": -2.38, "PBEsol": -2.17, "LDA": -2.17, "RPBE": -2.21, "the_methods_agree_in_sign": "yes", "PBEsol_on_a_finer_k-mesh": -2.15}, "r²SCAN+rVV10_effective_screening_length_A": -0.072}}, "polarised_upwards": {"outcome": "It stays polar, with 104% of the bulk's polarisation across its middle.", "between_the_outermost_cation_planes_A": 18.21, "barriers_at_the_bottom_and_top_eV": {"HSE06's edges on r²SCAN+rVV10's line-up": {"for_electrons": [-0.36, 2.02], "for_holes": [3.56, 1.18]}, "r²SCAN+rVV10": {"for_electrons": [-0.74, 1.64], "for_holes": [3.0, 0.62]}, "PBEsol": {"for_electrons": [-0.86, 1.31], "for_holes": [2.71, 0.54]}, "LDA": {"for_electrons": [-0.79, 1.38], "for_holes": [2.7, 0.53]}, "RPBE": {"for_electrons": [-0.82, 1.39], "for_holes": [2.78, 0.57]}, "PBEsol_on_a_finer_k-mesh": {"for_electrons": [-0.84, 1.32], "for_holes": [2.69, 0.54]}}, "upward_field_in_the_film_MV_per_cm": {"r²SCAN+rVV10": 13.1, "PBEsol": 11.9, "LDA": 11.9, "RPBE": 12.1}, "r²SCAN+rVV10_in_the_middle": {"upward_polarisation_of_its_structure_at_no_field_uC_per_cm2": 139.2, "upward_displacement_field_uC_per_cm2": 146.1, "strain_across_the_film_percent": 0.2}, "r²SCAN+rVV10_cation_planes_from_the_bottom": {"height_A": [0.0, 2.62, 5.21, 7.81, 10.4, 13.0, 15.59, 18.21], "cations'_offset_above_their_layer's_anions_A": [0.65, 0.67, 0.67, 0.67, 0.67, 0.67, 0.67, 0.69], "that_offset_in_the_bulk_A": [0.64, 0.64, 0.64, 0.64, 0.64, 0.64, 0.64, 0.64], "states_at_the_Fermi_level_per_eV_and_cation": [0.0062, 0.00073, 0.00014, 0.00016, 0.00055, 0.0021, 0.007, 0.012], "cations'_mean_Bader_charge_e": [1.61, 1.6, 1.62, 1.62, 1.62, 1.62, 1.62, 1.68]}, "r²SCAN+rVV10_interfaces": {"bottom": {"outermost_cations_to_the_electrode's_first_plane_A": 2.06, "that_plane's_buckling_A": 0.19, "outermost_non-metals'_heights_beyond_those_cations_A": {"N": [0.65, 0.65, 0.65]}, "contacts_from_the_film_to_the_electrode": [{"pair": "N–N", "per_nm2": 11.4, "shortest_and_mean_A": [1.43, 1.43]}, {"pair": "Ga–N", "per_nm2": 3.8, "shortest_and_mean_A": [1.88, 1.88]}], "Bader_charge_of_the_electrode's_nearer_half_e_per_nm2": -1.78, "outermost_non-metals'_mean_Bader_charges_e": {"N": -1.02}, "search": "PET-MAD relaxed 192 structures, and DFT tried 4. In J/m² over the chosen one they had 0.00, 0.39, 0.40, 1.26 in r²SCAN+rVV10, roughly, and 0.00, 0.09, 0.18, 0.28 on PET-MAD."}, "top": {"outermost_cations_to_the_electrode's_first_plane_A": 1.83, "that_plane's_buckling_A": 0.01, "outermost_non-metals'_heights_beyond_those_cations_A": {"N": [-0.69, -0.69, -0.69]}, "contacts_from_the_film_to_the_electrode": [{"pair": "Ga–N", "per_nm2": 11.4, "shortest_and_mean_A": [2.01, 2.01]}, {"pair": "Ga–Mo", "per_nm2": 11.4, "shortest_and_mean_A": [3.25, 3.26]}], "Bader_charge_of_the_electrode's_nearer_half_e_per_nm2": -6.16, "outermost_non-metals'_mean_Bader_charges_e": {"N": -1.58}, "search": "PET-MAD relaxed 192 structures, and DFT tried 2. In J/m² over the chosen one they had 0.00, 0.04 in r²SCAN+rVV10, roughly, and 0.00, 0.04 on PET-MAD."}}, "r²SCAN+rVV10_structure": {"formula": "N40Ga24Mo12", "cell_A": [[0.0, 5.51, 0.0], [-4.772, 2.755, 0.0], [-0.012, -0.913, 30.52]], "atoms_x_y_z_A": "N 0.00 5.50 -4.79; N -4.77 5.48 -4.76; N -2.37 4.15 -4.76; N -2.41 6.90 -4.76; Mo -0.77 4.11 -3.39; Mo -0.83 1.36 -3.39; Mo -3.18 2.79 -3.39; Mo -3.18 5.51 -3.34; N 0.00 5.51 -2.20; N -2.25 4.22 -2.01; N -2.53 6.96 -2.01; N -4.76 5.35 -2.01; N -2.91 7.18 -0.65; N -1.87 4.44 -0.65; N -4.77 4.90 -0.65; Ga 0.00 5.51 -0.32; Ga -1.59 2.75 0.15; Ga -3.18 5.51 0.17; N -4.77 2.76 1.76; N -1.59 2.76 2.04; N -3.18 5.51 2.05; Ga -1.55 0.90 2.62; Ga -3.22 3.65 2.62; Ga 0.00 3.72 2.62; N -1.57 0.91 4.55; N -3.20 3.67 4.55; N -4.77 6.45 4.55; Ga -1.59 2.76 5.20; Ga -3.18 5.51 5.20; Ga -4.77 2.76 5.24; N -1.58 2.76 7.13; N -3.17 5.51 7.13; N -4.76 2.76 7.16; Ga -1.59 0.92 7.81; Ga -3.17 3.68 7.81; Ga -4.76 6.42 7.81; N -1.59 6.42 9.73; N -3.17 3.66 9.73; N -4.76 6.42 9.73; Ga -4.76 8.25 10.40; Ga -1.58 2.74 10.40; Ga -3.17 5.50 10.40; N -4.76 8.25 12.33; N -1.58 2.74 12.33; N -3.17 5.49 12.33; Ga -1.58 6.41 13.00; Ga -3.18 3.65 13.00; Ga -4.76 6.41 13.00; N -1.59 6.42 14.92; N -3.18 3.66 14.92; N -4.76 6.41 14.92; Ga 0.00 5.49 15.59; Ga -1.59 2.75 15.59; Ga -3.17 5.49 15.59; N -0.02 5.49 17.52; N -1.59 2.77 17.52; N -3.16 5.49 17.52; Ga -4.75 6.41 18.20; Ga -1.59 0.93 18.21; Ga -3.19 3.66 18.21; N -1.60 4.59 20.03; N -3.92 3.25 20.04; N -4.05 6.01 20.04; N -1.60 1.76 20.04; Mo -3.19 7.35 21.32; Mo -0.79 5.95 21.32; Mo -0.83 3.21 21.32; Mo -3.18 4.62 21.33; N -1.60 1.82 22.74; N -3.97 3.23 22.75; N -4.00 5.98 22.75; N -1.60 4.59 22.75; Mo -3.19 1.85 24.21; Mo -3.19 4.60 24.22; Mo -0.80 5.96 24.22; Mo -0.81 3.21 24.22"}}, "notes_on_the_results": {"doubts": ["In this stack, the bottom electrode's plane 1, counted from the film, slid over the next by 1.6 Å, out of its crystal's stacking.", "In this stack, the top electrode's plane 1, counted from the film, slid over the next by 1.6 Å, out of its crystal's stacking.", "In this stack, in r²SCAN+rVV10 a band edge at a face is within 0.3 eV of the Fermi level or past it, so carriers may spill into the film and screen it more than they would with the true gap."]}, "run_times": ["r²SCAN+rVV10 relaxation of the film's bulk crystal in VASP (4 atoms): 376 s on 32 vCPUs (AMD EPYC).", "r²SCAN+rVV10, PBEsol, LDA, RPBE, TASK band edges of the film's bulk crystal in VASP (4 atoms): 32 s on 32 vCPUs (AMD EPYC).", "HSE06 band edges of the film's bulk crystal in VASP (4 atoms): 191 s on 32 vCPUs (AMD EPYC).", "r²SCAN+rVV10 Berry phases and PBEsol optical permittivity of the film's bulk crystal in VASP (4 atoms): 230 s on 32 vCPUs (AMD EPYC).", "r²SCAN+rVV10 relaxation of an electrode's bulk crystal in VASP (4 atoms): 337 s on 16 vCPUs (Intel Xeon).", "search for an interface's structure with the learned potential PET-MAD, 2 runs (52 atoms): 148 to 259 s each on 32 vCPUs (AMD EPYC, Intel Xeon).", "first relaxation of a capacitor with the learned potential PET-MAD, 6 runs (64 to 76 atoms): 16 to 19 s each on 8 vCPUs (AMD EPYC).", "r²SCAN+rVV10 relaxation of a capacitor in VASP, with steps from PET-MAD, 6 runs (64 to 76 atoms): 1,349 to 2,819 s each on 32 vCPUs (AMD EPYC, Intel Xeon).", "r²SCAN+rVV10 single point of a capacitor in VASP, with Bader charges by critic2 (76 atoms): 690 s on 32 vCPUs (AMD EPYC).", "PBEsol, LDA, RPBE single points of a capacitor in VASP (76 atoms): 520 s on 32 vCPUs (AMD EPYC).", "PBEsol single point of a capacitor in VASP (76 atoms): 434 s on 32 vCPUs (Intel Xeon).", "r²SCAN+rVV10 single point of a capacitor with spin in VASP (76 atoms): 1,126 s on 32 vCPUs (AMD EPYC).", "single points of a capacitor in VASP, with no result: 795 s on 32 vCPUs (Intel Xeon).", "r²SCAN+rVV10 band edges and Berry phase of a crystal that repeats the film's middle in VASP (4 atoms): 46 s on 32 vCPUs (AMD EPYC)."]}